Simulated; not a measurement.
{"formula": "IO3", "space_group": "P-1", "property": "large polarons", "method": {"name": "r²SCAN+rVV10, by Fröhlich's model and Feynman's solution of it, from the band masses, the Born charges and the vibrations at Γ, with the response to a field in r²SCAN", "program": "dft", "known_error": "In our tests on six simple semiconductors and halides, the electrons' coupling lay within 20% of the value that follows from measurements in five (listed by Devreese, arXiv:cond-mat/0004497) and was half of it in CuCl (whose measured phonon we took from memory), and holes, edges of d or f bands and compounds of Pb, Bi or Po weren't tested."}, "notes": ["Spin–orbit coupling is left out. Where an edge is made of the levels of I, other than s levels, it can change that carrier's mass severalfold, and the other values change with the mass.", "Masses are in electron masses, at the polar phonons' energy from each band edge, and α is the Fröhlich coupling. The model leaves out short-range forces, which can trap a carrier whatever its α.", "Here k is in the reciprocal vectors of the cell that is given.", "The remaining notes are on the crystal's structure and ground state.", "The gap in r²SCAN+rVV10 is typically 20 to 30% too narrow, by our tests."], "values": {"electron_frohlich_coupling": 2.19, "electron_polaron_binding_meV": 132, "electron_polaron_mass_m_e": 1.2, "hole_frohlich_coupling": 4.78, "hole_polaron_binding_meV": 306, "hole_polaron_mass_m_e": null, "mean_longitudinal_polar_phonon_meV": 60}, "structure": {"cell": {"a": 4.98, "b": 6.718, "c": 6.768, "alpha": 97.29, "beta": 96.67, "gamma": 104.88}, "sites": [["I", "2i", 0.0033, 0.1704, 0.1711], ["I", "2i", 0.2065, 0.3431, 0.7214], ["O", "2i", 0.1529, 0.6947, 0.3541], ["O", "2i", 0.2049, 0.0445, 0.6996], ["O", "2i", 0.2123, 0.366, 0.0195], ["O", "2i", 0.2238, 0.9817, 0.0853], ["O", "2i", 0.2569, 0.6869, 0.7997], ["O", "2i", 0.2658, 0.2901, 0.3931]], "relaxed_in": "r²SCAN+rVV10", "starting_structure": "a calculated one from the Materials Project"}, "ground_state": {"method": "r²SCAN+rVV10", "program": "dft", "energy_above_hull_meV_per_atom": 113, "magnetic_order": "none"}, "notes_on_the_results": {"notes": ["ε∞ is 4.78 and ε₀ is 20.6, and 1/ε∞ − 1/ε₀, as a mean over directions, is 0.154. The longitudinal polar modes that screen most lie between 33 and 95 meV.", "Electrons, at a point near k = (0, 0.4, 0.4): the conductivity mass is 0.71, and α uses ⟨√m⟩² = 0.84. Summed over the polar modes, α is 2.19, and with a mean phonon of 59 meV the length √(ħ/2mω) is 8.8 Å. The polaron is bound by 132 meV, and its mass is 1.2. With the band's anisotropy, the coupling adds to the polaron's mass, to first order, as α = 2.70 would in a round band. By direction and band, the masses run from about 0.38 to 4.3 or more, so one mass stands for them only roughly.", "Holes, at a point near k = (0.34, 0.27, −0.24): the conductivity mass is 4.3, and α uses ⟨√m⟩² = 4.1. Summed over the polar modes, α is 4.78, and with a mean phonon of 60 meV the length √(ħ/2mω) is 4.0 Å. The polaron is bound by 306 meV, and its mass is 20. With the band's anisotropy, the coupling adds to the polaron's mass, to first order, as α = 6.14 would in a round band. By direction and band, the masses run from about 1.3 to 11 or more, so one mass stands for them only roughly. The polaron's mass counts as no value, since at so strong a coupling it rises steeply with any error in α, and the carrier may trap itself. Many carriers would lie further from the edge than the band was followed, so the conductivity mass and the polaron's mass are rough.", "Each band within 0.12 eV of an edge is calculated out to 0.4 Å⁻¹ from it, and interpolated smoothly between the calculated directions. The conductivity mass is from the carriers' mean squared speed in those bands, by Boltzmann's weights. Their kT is set to two fifths of the phonons' energy, so that a parabolic band's current would be carried at that energy.", "For the coupling and the range of masses, a band is taken as a parabola in each direction, which understates α and the polaron's mass where it flattens further out. Where it doesn't reach the phonons' energy, the parabola is fitted where it comes nearest to that, and is rough. In the coupling, a split-off band counts by its Boltzmann factor at 300 K, or is left out if it's over 0.04 eV away and flat in some direction. A polaron's mass is the conductivity mass times the factor that Feynman's whole solution gives for the ellipsoid that best fits its band."]}, "run_times": {"this_property": ["r²SCAN+rVV10 finite-difference Γ-point phonons with their ground state (16 atoms, 72 k-points): 6.3 min on 16 vCPUs (Intel Xeon).", "r²SCAN DFPT permittivity and Born charges with their ground state (16 atoms, 72 k-points, further k-points of its own for the field's response): 19 s on 16 vCPUs (AMD EPYC).", "r²SCAN+rVV10 single point with band energies, 4 runs (16 atoms, 48 k-points): from 4 s (bands at 15 k-points) to 12 s (bands at 393 k-points) on 16 vCPUs, summing to 34 s.", "r²SCAN+rVV10 single point with band energies (16 atoms, 48 k-points, bands at 1 k-point): 17 s on 4 vCPUs (Intel Xeon).", "Together these used 1.9 vCPU-hours."]}}